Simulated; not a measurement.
{"step": "Al(CH3CH(CH2)CH3)F2* → AlF2* + CH3CH(CH2)CH3*", "abbreviations": {"CH3CH(CH2)CH3": "isobutyl, C4H9"}, "face": "Ni₂Al₃(10-11)", "about": "Part of a network of reactions for the thermal atomic layer deposition of Ni2Al3 on itself. The slab was cut from the crystal at rev-vdW-DF2's lattice (a = 4.023, c = 4.895 Å), and is 8.5 Å thick, with its lowest 56% of atoms held and Al outermost. In rev-vdW-DF2 it had the lowest surface energy of 27 endings of 9 low-index faces that aren't polar, each in its smallest cell, at chemical potentials midway between those of the film's equilibria with its two neighbouring solids. In rev-vdW-DF2's tests of this slab with Cl, CO and an adatom, a finer k-mesh than the energies' moved an energy of adsorption by up to 0.01 eV (0.9%), a wider cell (where the site was the same) by 0.01 eV (0.9%), and more held layers by 0.04 eV (2.9%), where the percentages are of those energies' mean size.", "method": "Plane-wave PAW DFT in our DFT code. rev-vdW-DF2 made the structures and vibrations, from starts that learned potentials proposed, and r²SCAN+rVV10, optB88-vdW and RPBE are single points on those structures. optB88-vdW is close kin to rev-vdW-DF2, so their agreement shows little, and RPBE has no dispersion, so it binds large fragments too weakly. A star marks what is adsorbed. Each fragment is alone in its cell on a clean face, where a film that grows is crowded and rough. Energies are electronic, with no zero-point energy unless they say so. The slab is Al60Ni30, with its lowest 50 atoms held, in a cell of 1.21 nm² by 27.5 Å, with a dipole correction. Its k-mesh is 2×2 shifted for structures and 3×3 for energies, which are extrapolated from a Gaussian smearing of 0.2 eV. Each energy had a search for lower electronic states. rev-vdW-DF2's also tested for a magnet, and the other methods have spin only where it found one. Wavenumbers are with the slab held still, so by the reduced mass the stretch of a bond to one of its atoms is too low, by up to about half where that atom is much the lighter. Reactants and products are each at their lowest found, and apart, from runs that aren't among those timed here. Free molecules and solids were relaxed in rev-vdW-DF2 too, in cells and meshes of their own, and each method has one cutoff for them and the slab. Atoms count as bonded within 1.22 times the sum of their covalent radii plus 0.1 Å, and hollows of different stacking aren't told apart.", "search": "The learned potential PET-MAD began 18 scans and 40 guesses with the bonds half made, and refined the lowest, which it also tried at 24 other places. Another learned potential climbed from 32 copies of the lowest tops. DFT tried 2 of the lowest paths, and a lower one may exist. Moves between sites and conformers are taken to be faster than the step. One calculator jumped between all these structures, which is the likely cause of any warning on its trajectory's energy.", "known_errors": ["Against 15 barriers of small molecules on Ru, Rh, Ir and NiAl, derived from measurements (three are those of functionals that match molecular beams, one of them RPBE), the mean absolute error was 0.41 eV (46% of the mean size) in rev-vdW-DF2, 0.50 (55%) in r²SCAN+rVV10, 0.35 (39%) in optB88-vdW and 0.16 (18%) in RPBE. On average rev-vdW-DF2 put the 7 from the gas 0.56 eV (77%) too low, the 5 splittings on the surface 0.29 eV (31%) too low and the 3 recombinations 0.28 eV (22%) too high. In rev-vdW-DF2, 29 differences between them of over 0.2 eV (0.87 on average) were 58% off, and 86% had the right sign. So rev-vdW-DF2 missed our pass mark (0.2 eV and 25%, with differences under 50% off and 85% right in sign). RPBE met it. Trends between faces are barely tested. No measured case had a halogen, a precursor or a large ligand, or was on Mo or a silicide.", "In all 26 whole reactions that were checked against tabulated enthalpies (of metal halides, carbonyls and RuO₄), all four methods put the way from the gaseous precursor to the film too far uphill, by a mean 1.6 to 1.9 eV a molecule (47% to 57% of the mean size). Their spread doesn't show this error, and how it's shared among the steps is unknown.", "A random 162 steps were searched again on PET-MAD alone, about three times as hard and from another seed. In rev-vdW-DF2 its top was over 0.1 eV lower (about 14% of a typical barrier) in 24, and that much higher in 11. Only 10 of the lower ones were converged saddles that lead to the products, and those were at most 0.5 eV lower.", "As a test of the program alone, VASP made r²SCAN+rVV10 single points on the same structures for 1099 steps of smaller fragments without spin. Its barriers differed from our DFT code's by a mean 0.004 eV (0.6% of their mean size), and by at most 0.03."], "outcome": "The top is a saddle that was converged on DFT's forces, with a negative curvature along its mode. DFT relaxations from its two sides gave the structures before and after it. Those could stop at 0.05 eV/Å, so either may be a shelf and no true minimum.", "top_above_the_reactants_eV": {"rev-vdW-DF2": 0.65, "r²SCAN+rVV10": 0.69, "optB88-vdW": 0.7, "RPBE": 0.78, "range": "0.13 eV, 18% of their mean size (0.05 eV without RPBE)"}, "top_above_the_free_molecule_eV": {"rev-vdW-DF2": -1.79, "r²SCAN+rVV10": -2.0, "optB88-vdW": -1.89, "RPBE": -0.88, "range": "1.12 eV, 68% of their mean size (0.21 eV without RPBE)", "signs": "agree"}, "reaction_energy_eV": {"rev-vdW-DF2": 0.3, "r²SCAN+rVV10": 0.41, "optB88-vdW": 0.34, "RPBE": 0.35, "range": "0.11 eV, 31% of their mean size (0.11 eV without RPBE)", "signs": "agree"}, "rates": {"about": "By transition-state theory, at kT/h over the highest in free energy of the top and the two sides, with no tunnelling, diffusion or count of equivalent paths. Where two fragments meet, a constant is per site, and is to be multiplied by both coverages. The adsorbate's atoms vibrate harmonically on a rigid slab, with imaginary modes and those under 50 cm⁻¹ raised to that, which understates the entropy of what is loosely bound.", "°C": [200, 300, 400], "forward": {"rev-vdW-DF2_zero_point_change_to_the_top_eV": -0.03, "rev-vdW-DF2_prefactor_over_the_top_at_300_°C_per_s": "3.6e+12", "log10_rate_constant_per_s": {"rev-vdW-DF2": [6.0, 7.2, 8.0], "r²SCAN+rVV10": [5.6, 6.8, 7.7], "optB88-vdW": [5.5, 6.7, 7.6], "RPBE": [4.6, 6.0, 7.0], "range": [1.4, 1.2, 1.0], "range_without_RPBE": [0.5, 0.5, 0.4]}}, "backward": {"rev-vdW-DF2_zero_point_change_to_the_top_eV": 0.01, "rev-vdW-DF2_prefactor_over_the_top_at_300_°C_per_s": "6.4e+11", "log10_rate_constant_per_s": {"rev-vdW-DF2": [7.9, 8.6, 9.1], "r²SCAN+rVV10": [8.7, 9.2, 9.6], "optB88-vdW": [7.9, 8.6, 9.0], "RPBE": [7.1, 7.9, 8.5], "range": [1.6, 1.3, 1.1], "range_without_RPBE": [0.8, 0.6, 0.6]}}, "from_the_gas": {"about": "Of an ideal gas that is trapped at every collision, and then either leaves or takes this step, on 15 sites a nm².", "collisions_per_site_and_s_at_10_Pa": [7300.0, 6600.0, 6100.0], "log10_chance_per_collision": {"rev-vdW-DF2": [0.0, 0.0, 0.0], "r²SCAN+rVV10": [0.0, 0.0, 0.0], "optB88-vdW": [0.0, 0.0, 0.0], "RPBE": [0.0, 0.0, -0.1], "range": [0.0, 0.0, 0.1], "range_without_RPBE": [0.0, 0.0, 0.0]}}}, "in_rev-vdW-DF2": {"apart": {"Al(CH3CH(CH2)CH3)F2*": "Al to 2 Al; F to 1 Al (×2)", "AlF2*": "Al to 3 Al; F to 1 Al", "CH3CH(CH2)CH3*": "C to 1 Al"}, "along_the_path": {"before": {"eV_against_the_top_on_the_structures_mesh": 0.0, "parting_Al1–C2_Å": 2.31, "bonded": "Al to 3 Al; C to 1 Al; F to 1 Al"}, "top": {"eV_against_the_top_on_the_structures_mesh": 0.0, "parting_Al1–C2_Å": 2.48, "bonded": "Al to 3 Al; C to 1 Al; F to 1 Al"}, "after": {"eV_against_the_top_on_the_structures_mesh": -0.19, "parting_Al1–C2_Å": 4.19, "bonded": "Al to 4 Al; C to 1 Al; F to 1 Al"}}, "at_the_top": {"bonds_to_the_slab_Å": {"Al1–Al(s)": [2.5, 3.12, 3.12], "C2–Al(s)": [2.11], "F16–Al(s)": [1.89]}, "own_bonds_Å": {"Al1–C2": 2.48, "C2–C5": 1.55, "C5–C7": 1.53, "C5–C11": 1.53, "Al1–F15": 1.67, "Al1–F16": 1.84}, "bader_charge_e": -1.47, "bader_charges_e": {"Al1": 1.19, "C2": -0.75, "C5": 0.08, "C7": 0.02, "C11": 0.02, "F15": -0.88, "F16": -0.96}, "work_function_eV": {"clean": 3.87, "with_it": 4.17}, "largest_move_of_a_slab_atom_Å": 0.57, "wavenumbers_cm-1": "29i 47 61 69 95 135 146 158 166 203 212 225 252 281 365 384 420 450 520 546 784 798 890 918 942 952 1037 1137 1149 1165 1283 1314 1341 1365 1404 1405 1429 1443 1456 2735 2846 2870 2875 2933 2950 2993 3002 3028", "structure_Å": "Al1 0.00 0.00 2.30; C2 -2.47 -0.11 2.47; H3 -1.81 -0.90 2.92; H4 -3.41 -0.72 2.46; C5 -2.67 1.03 3.50; H6 -1.81 1.73 3.44; C7 -2.73 0.47 4.92; H8 -3.58 -0.22 5.03; H9 -1.81 -0.07 5.18; H10 -2.86 1.28 5.66; C11 -3.94 1.83 3.21; H12 -3.91 2.31 2.21; H13 -4.07 2.64 3.94; H14 -4.83 1.19 3.24; F15 0.32 0.16 3.94; F16 0.62 -1.70 1.96; Al(s) -2.45 0.10 0.37; Al(s) 0.75 -2.09 0.12; Al(s) 0.33 1.01 0.04"}}, "notes": ["No barrier was sought between the gas and its adsorbed state."], "run_times": ["a search for a fragment's poses with the learned potential PET-MAD (106 atoms): 785 s on 16 vCPUs (AMD EPYC).", "a search for a step's saddles with the learned potential PET-MAD (106 atoms): 2,743 s on 16 vCPUs (AMD EPYC).", "rev-vdW-DF2 search for a saddle and its ends in our DFT code, with the learned potential PET-MAD choosing the steps, 2 runs (106 atoms): 515 to 1,141 s each on 16 vCPUs (Intel Xeon).", "rev-vdW-DF2 relaxation of a slab in our DFT code (90 atoms): 31 s on 16 vCPUs (AMD EPYC).", "rev-vdW-DF2 single point on a slab in our DFT code, with a search for lower electronic states, 3 runs (90 to 106 atoms): 22 to 587 s each on 16 vCPUs (AMD EPYC, Intel Xeon).", "r²SCAN+rVV10 single point on a slab in our DFT code, with a search for lower electronic states, 2 runs (90 to 106 atoms): 178 to 209 s each on 16 vCPUs (AMD EPYC, Intel Xeon).", "optB88-vdW single point on a slab in our DFT code, with a search for lower electronic states, 2 runs (90 to 106 atoms): 118 to 123 s each on 16 vCPUs (Intel Xeon).", "RPBE single point on a slab in our DFT code, with a search for lower electronic states, 2 runs (90 to 106 atoms): 30 to 205 s each on 16 vCPUs (AMD EPYC, Intel Xeon).", "searches for saddles and their ends with a learned potential, and not DFT (106 atoms): 14 s on one shared H100.", "rev-vdW-DF2 force constants of an adsorbate by finite differences in our DFT code, 3 runs (106 atoms): 676 to 1,091 s each on 16 vCPUs (AMD EPYC, Intel Xeon)."]}